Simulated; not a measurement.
{"formula": "Ba2WO5", "space_group": "Pnma", "property": "core-level shift in X-ray photoemission", "of": {"line": "W 4f", "reference": "tungsten, in space group 229"}, "method": {"name": "r²SCAN without spin–orbit coupling, with a core electron taken out of one atom in a supercell of 64 atoms, and the valence electrons relaxed (ΔSCF). Our own script subtracts the reference crystal's result", "program": "VASP 6.6.1, with our DFT code and pydefect 0.10.1 for a charged supercell's images", "known_error": "In our tests on 16 lines of oxides with a gap, 11 shifts were 0.4 to 1.5 eV above the measured ones, by 1.1 on average, and the others, which were Ti's and those of the narrow-gap Bi₂O₂Se, were up to 0.8 below them."}, "notes": ["The hole leaves the supercell charged. The screening part includes a correction of +0.48 eV for its periodic images, with the electrons' permittivity of 4.1 to 4.4 that our DFT code gives in r²SCAN.", "Counted from the valence band's top, as the known error's measurements of such crystals are too, a shift tells as much of that top as of the atom's charge. Counted from the Fermi level, as most spectra are, the line would lie higher by up to that top's real distance from the conduction band. The top is r²SCAN's, whose error differs between kinds of state, so a small shift between two crystals with unlike tops may be the functional's.", "A positive shift is a higher binding energy than the reference's. The initial-state part is from the level's depth in the ground state, and the screening part is positive where the hole is screened less well than in the reference. Satellites, vibrations and surfaces are left out.", "The level's depth is from the crystal's own cell, and the screening part from two runs of the supercell with the same settings, with the hole and without. There the hole's atom is a species of its own, and the others may have softer PAW files.", "The reference was calculated at its measured structure.", "The remaining notes are on the crystal's structure and ground state.", "In a wide-gap oxide of Ti, V, Nb, Ta, Mo or W, the gap in r²SCAN is typically 0 to 15% below the measured edge of absorption, by our tests."], "structure": {"cell": {"a": 7.422, "b": 5.736, "c": 11.533}, "sites": [["Ba", "4c", 0.0218, 0.25, 0.2143], ["Ba", "4c", 0.3229, 0.25, 0.9158], ["W", "4c", 0.322, 0.25, 0.5657], ["O", "4a", 0, 0, 0], ["O", "4c", 0.2251, 0.25, 0.4092], ["O", "4c", 0.4734, 0.25, 0.6947], ["O", "8d", 0.1768, 0.0103, 0.6143]], "relaxed_in": "r²SCAN", "starting_structure": "a calculated one from the Materials Project"}, "values": {"binding_energy_from_the_valence_band_top_eV": 33.0, "binding_energy_shift_eV": 1.6, "initial_state_part_eV": 0.04, "screening_part_eV": 1.56, "counted_from": "the valence band's top", "reference_counted_from": "the Fermi level"}, "ground_state": {"method": "r²SCAN", "program": "our DFT code", "energy_above_hull_meV_per_atom": 0, "magnetic_order": "none"}, "run_times": {"this_property": ["Our DFT code, r²SCAN DFPT permittivity and Born charges with their ground state (32 atoms, 16 k-points, 72-point k-mesh for the field's response in a reduced basis): 10 min on 16 vCPUs (Intel Xeon).", "pydefect, image-charge correction: 3 s on 4 vCPUs (AMD EPYC).", "Its runs, timed or not, include those on its reference."]}}